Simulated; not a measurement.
{"formula": "BaLaMnN4", "space_group": "P2_1/m", "property": "infrared spectrum", "method": {"name": "r²SCAN, from the harmonic vibrations at Γ and the Born charges", "program": "dft", "known_error": "In our tests of r²SCAN on 200 measured infrared and Raman lines of 41 crystals, half of the frequencies were within 1.6% and nine in ten within 7%, soft ones worst, but no intensity was compared with a measurement."}, "notes": ["By symmetry, the optical modes are 13Ag + 8Bg, seen in Raman spectra alone; and 7Au + 11Bu, seen in infrared spectra alone.", "Only a few kinds of bond are examined in naming a mode's motion, so it may also stretch others.", "The lines are at their harmonic, transverse frequencies. Stability away from Γ wasn't calculated. Intensities are areas, averaged over directions and for a mole of the formula as it's written. A relative one has the largest as 100, and is null where symmetry forbids the line. Brackets give the direction of the field that is absorbed. Only the main shares of the kinetic energy are given.", "The remaining notes are on the crystal's structure and ground state.", "The gap in r²SCAN is typically 20 to 30% too narrow, by our tests."], "structure": {"cell": {"a": 5.916, "b": 5.553, "c": 7.51, "beta": 106.76}, "sites": [["Ba", "2e", 0.2199, 0.25, 0.4321], ["La", "2e", 0.2641, 0.25, 0.9512], ["Mn", "2e", 0.7188, 0.25, 0.8118], ["N", "2e", 0.8818, 0.25, 0.0351], ["N", "2e", 0.9044, 0.25, 0.6779], ["N", "4f", 0.4576, 0.5085, 0.2276]], "relaxed_in": "r²SCAN", "starting_structure": "a calculated one from the Alexandria database"}, "values": {"infrared_active_lines": 18, "strongest_line_cm-1": 811, "its_intensity_km_per_mol": 1346, "total_intensity_km_per_mol": 5567, "highest_polar_longitudinal_frequency_cm-1": 904, "lines": [{"frequency_cm-1": 49, "symmetry": "Au (∥ b)", "relative_intensity": 6, "raman_active": false, "kinetic_energy": "La 54%, Ba 25%, N 19%", "motion": "stretches La–N"}, {"frequency_cm-1": 72, "symmetry": "Bu (⊥ b)", "relative_intensity": 3, "raman_active": false, "kinetic_energy": "Ba 63%, La 26%"}, {"frequency_cm-1": 72, "symmetry": "Ag", "relative_intensity": null, "raman_active": true, "kinetic_energy": "Ba 49%, La 41%"}, {"frequency_cm-1": 80, "symmetry": "Ag", "relative_intensity": null, "raman_active": true, "kinetic_energy": "Ba 99%"}, {"frequency_cm-1": 94, "symmetry": "Bg", "relative_intensity": null, "raman_active": true, "kinetic_energy": "La 86%"}, {"frequency_cm-1": 102, "symmetry": "Bg", "relative_intensity": null, "raman_active": true, "kinetic_energy": "Ba 85%"}, {"frequency_cm-1": 114, "symmetry": "Ag", "relative_intensity": null, "raman_active": true, "kinetic_energy": "La 77%, Mn 15%"}, {"frequency_cm-1": 125, "symmetry": "Au (∥ b)", "relative_intensity": 22, "raman_active": false, "kinetic_energy": "N 43%, Ba 39%, Mn 18%", "motion": "stretches La–N"}, {"frequency_cm-1": 142, "symmetry": "Ag", "relative_intensity": null, "raman_active": true, "kinetic_energy": "La 51%, Ba 47%"}, {"frequency_cm-1": 144, "symmetry": "Bu (⊥ b)", "relative_intensity": 13, "raman_active": false, "kinetic_energy": "Ba 63%, La 19%"}, {"frequency_cm-1": 184, "symmetry": "Bg", "relative_intensity": null, "raman_active": true, "kinetic_energy": "N 49%, Mn 44%", "motion": "shifts MnN₄ groups"}, {"frequency_cm-1": 193, "symmetry": "Bu (⊥ b)", "relative_intensity": 28, "raman_active": false, "kinetic_energy": "La 43%, Mn 29%, N 27%"}, {"frequency_cm-1": 213, "symmetry": "Ag", "relative_intensity": null, "raman_active": true, "kinetic_energy": "Mn 56%, N 38%", "motion": "shifts MnN₄ groups"}, {"frequency_cm-1": 216, "symmetry": "Au (∥ b)", "relative_intensity": 11, "raman_active": false, "kinetic_energy": "N 98%", "motion": "turns MnN₄ groups"}, {"frequency_cm-1": 223, "symmetry": "Bu (⊥ b)", "relative_intensity": 42, "raman_active": false, "kinetic_energy": "La 37%, N 34%, Mn 26%", "motion": "shifts MnN₄ groups"}, {"frequency_cm-1": 226, "symmetry": "Ag", "relative_intensity": null, "raman_active": true, "kinetic_energy": "N 44%, Mn 34%, La 21%", "motion": "shifts MnN₄ groups"}, {"frequency_cm-1": 226, "symmetry": "Bg", "relative_intensity": null, "raman_active": true, "kinetic_energy": "N 96%", "motion": "turns MnN₄ groups"}, {"frequency_cm-1": 236, "symmetry": "Au (∥ b)", "relative_intensity": 11, "raman_active": false, "kinetic_energy": "N 84%", "motion": "turns MnN₄ groups"}, {"frequency_cm-1": 261, "symmetry": "Bg", "relative_intensity": null, "raman_active": true, "kinetic_energy": "N 97%", "motion": "turns MnN₄ groups"}, {"frequency_cm-1": 276, "symmetry": "Ag", "relative_intensity": null, "raman_active": true, "kinetic_energy": "N 91%", "motion": "turns MnN₄ groups"}, {"frequency_cm-1": 278, "symmetry": "Bu (⊥ b)", "relative_intensity": 1, "raman_active": false, "kinetic_energy": "N 97%", "motion": "turns MnN₄ groups"}, {"frequency_cm-1": 401, "symmetry": "Au (∥ b)", "relative_intensity": 0, "raman_active": false, "kinetic_energy": "N 98%", "motion": "bends MnN₄ groups"}, {"frequency_cm-1": 410, "symmetry": "Bg", "relative_intensity": null, "raman_active": true, "kinetic_energy": "N 98%", "motion": "bends MnN₄ groups"}, {"frequency_cm-1": 437, "symmetry": "Au (∥ b)", "relative_intensity": 4, "raman_active": false, "kinetic_energy": "N 74%, Mn 25%", "motion": "bends MnN₄ groups"}, {"frequency_cm-1": 450, "symmetry": "Ag", "relative_intensity": null, "raman_active": true, "kinetic_energy": "N 100%", "motion": "bends MnN₄ groups"}, {"frequency_cm-1": 464, "symmetry": "Bu (⊥ b)", "relative_intensity": 4, "raman_active": false, "kinetic_energy": "N 83%, Mn 17%", "motion": "bends MnN₄ groups"}, {"frequency_cm-1": 468, "symmetry": "Bg", "relative_intensity": null, "raman_active": true, "kinetic_energy": "N 83%, Mn 16%", "motion": "bends MnN₄ groups"}, {"frequency_cm-1": 486, "symmetry": "Bu (⊥ b)", "relative_intensity": 9, "raman_active": false, "kinetic_energy": "N 84%, Mn 16%", "motion": "bends MnN₄ groups"}, {"frequency_cm-1": 492, "symmetry": "Ag", "relative_intensity": null, "raman_active": true, "kinetic_energy": "N 87%", "motion": "bends MnN₄ groups"}, {"frequency_cm-1": 519, "symmetry": "Ag", "relative_intensity": null, "raman_active": true, "kinetic_energy": "N 85%, Mn 15%", "motion": "bends MnN₄ groups"}, {"frequency_cm-1": 522, "symmetry": "Bu (⊥ b)", "relative_intensity": 5, "raman_active": false, "kinetic_energy": "N 89%", "motion": "bends MnN₄ groups"}, {"frequency_cm-1": 804, "symmetry": "Bu (⊥ b)", "relative_intensity": 76, "raman_active": false, "kinetic_energy": "N 70%, Mn 30%", "motion": "stretches Mn–N antisymmetrically"}, {"frequency_cm-1": 806, "symmetry": "Bg", "relative_intensity": null, "raman_active": true, "kinetic_energy": "N 68%, Mn 31%", "motion": "stretches Mn–N antisymmetrically"}, {"frequency_cm-1": 809, "symmetry": "Ag", "relative_intensity": null, "raman_active": true, "kinetic_energy": "N 70%, Mn 30%", "motion": "stretches Mn–N antisymmetrically"}, {"frequency_cm-1": 811, "symmetry": "Au (∥ b)", "relative_intensity": 100, "raman_active": false, "kinetic_energy": "N 70%, Mn 30%", "motion": "stretches Mn–N antisymmetrically"}, {"frequency_cm-1": 826, "symmetry": "Ag", "relative_intensity": null, "raman_active": true, "kinetic_energy": "N 71%, Mn 29%", "motion": "stretches Mn–N antisymmetrically"}, {"frequency_cm-1": 828, "symmetry": "Bu (⊥ b)", "relative_intensity": 75, "raman_active": false, "kinetic_energy": "N 73%, Mn 26%", "motion": "stretches Mn–N antisymmetrically"}, {"frequency_cm-1": 899, "symmetry": "Bu (⊥ b)", "relative_intensity": 3, "raman_active": false, "kinetic_energy": "N 98%", "motion": "stretches Mn–N symmetrically"}, {"frequency_cm-1": 901, "symmetry": "Ag", "relative_intensity": null, "raman_active": true, "kinetic_energy": "N 99%", "motion": "stretches Mn–N symmetrically"}]}, "ground_state": {"method": "r²SCAN", "program": "dft", "energy_above_hull_meV_per_atom": 36, "magnetic_order": "none"}, "notes_on_the_results": {"notes": ["The Born charges, as means over directions and each element's atoms, are 2.88 for Ba, 3.74 for La, 2.22 for Mn and −2.21 for N. A line's dipole needn't follow from the mean Born charges, since their principal values run from 2.18 to 3.66 for Ba, from 2.42 to 4.81 for La, from 1.65 to 2.54 for Mn and from −3.66 to −1.20 for N."]}, "run_times": {"this_property": ["r²SCAN DFPT Γ-point phonons, permittivity and Born charges with their ground state (14 atoms, 96 k-points, further k-points of its own for the field's response): 49 s on 16 vCPUs (AMD EPYC).", "r²SCAN DFPT Γ-point phonons with their ground state (14 atoms, 420 k-points): 98 s on 16 vCPUs (AMD EPYC).", "Together these used 39 vCPU-minutes."]}}